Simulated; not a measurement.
{"formula": "Na2TcI6", "space_group": "R-3", "property": "refractive index and optical absorption", "method": {"name": "r²SCAN+rVV10 by independent particles, moved to HSE06's gap, without excitons, local fields, phonons or spin–orbit coupling", "program": "dft", "known_error": "We have no test on magnets, and in our tests on 54 other crystals with direct gaps over 1.2 eV, it missed the refractive index measured below the gap by 3% on average."}, "notes": ["In a magnet one shift for all transitions is crude, and those within an ion's own shell, which colour many such crystals, are missing. Its magnetic order, with its orbitals, has less symmetry than the given structure, and so adds to any difference between polarisations. Domains, or warmth, would average that part out. Local fields would lower the index and the absorption most for light polarised perpendicular to its layers. In our tests on four layered semiconductors, that index less the one within the layers was 0.2 to 0.6 too high, so a large birefringence may be half the real one, and a small one many times too small or of the wrong sign. If p, d or f levels of I form a band edge, spin–orbit coupling mixes them, which can brighten a weak or forbidden transition, though not one that parity forbids, and can shrink the spread between polarisations.", "Spin–orbit coupling, which is left out, may change the gap and this spectrum.", "The onsets share the error of HSE06's gap. In our one test on a magnet of a 4d or 5d metal HSE06's gap was about 2 eV wider than the measured one, and in 44 magnetic insulators of 3d metals it missed by 0.7 eV on average.", "The remaining notes are on the crystal's structure and ground state.", "Without a U, the gap in r²SCAN+rVV10 of a compound with moments on an open d shell can be several times too narrow.", "With spin–orbit coupling a gap in r²SCAN+rVV10 is usually too narrow, so it needn't be nearer the real one than the gap without.", "r²SCAN+rVV10 can choose the wrong magnetic order, or give one to a crystal that really has none."], "caution": "Some of these results are doubtful; see the notes after them.", "values": {"refractive_index_at_long_wavelengths": 2.39, "electronic_permittivity": 5.7, "refractive_index_at_589_nm": 3.26, "refractive_index_at_589_nm_by_polarisation": {"across c": 3.16, "along c": 3.45}, "birefringence_at_long_wavelengths": 0.067, "birefringence_at_589_nm": 0.365, "abbe_number": null, "onset_of_direct_absorption_at_1_per_μm_eV": 1.97, "onset_above_band_gap_eV": 0.11, "onset_of_direct_absorption_at_10_per_μm_eV": 2.17, "direct_absorption_at_589_nm_per_μm": 3.8, "efficiency_of_an_ideal_solar_cell_0.5_μm_thick_by_direct_absorption_percent": 22.6}, "structure": {"cell": {"a": 7.55, "c": 19.514}, "sites": [["Na", "6c", 0, 0, 0.3195], ["Tc", "3a", 0, 0, 0], ["I", "18f", 0.0275, 0.3069, 0.0835]], "relaxed_in": "r²SCAN+rVV10", "starting_structure": "a calculated one, made by putting other elements into a structure from the Materials Project or the Crystallography Open Database and relaxing it with the learned potential PET-OMat"}, "ground_state": {"method": "r²SCAN+rVV10", "program": "dft", "energy_above_hull_meV_per_atom": 9, "magnetic_order": "antiferromagnetic"}, "notes_on_the_results": {"notes": ["Every transition is moved up by 0.65 eV, which makes the least direct gap 1.87 eV, as in HSE06. That is also its band gap, to within 0.02 eV.", "The transition across r²SCAN+rVV10's least direct gap is weak: its Kane energy 2|p|²/m is 0.13 eV, as a mean over polarisations (0.05 across c and 0.28 along c). The first transition at that point whose mean Kane energy is 1 eV or more lies 1.72 eV higher.", "Some polarisation reaches 1 per μm at 1.90 eV, and at 2.10 eV all of them do, a spread of 0.20 eV. By axis, it is first reached at 2.04 eV across c and 1.92 eV along c.", "Up to 9 eV, the mean ε₂, smoothed by 0.1 eV, has 6 peaks, of which the lowest in energy and the most prominent are 5.9 at 2.4 eV, 5.5 at 3.0 eV, 4.0 at 4.9 eV and 5.7 at 7.8 eV.", "Light of 589 nm lies above the direct gap, so the index there is the real part of a complex one, which we haven't tested and which can change fast with the wavelength. The mean index doesn't rise from 656 nm to 486, where it is 2.86 and 2.37, so it has no Abbe number.", "Sunlight (AM1.5G) offers 18.0 mA/cm² above the band gap of 1.86 eV, of which a film 500 nm thick on a mirror, with no reflection at its front, absorbs 15.8. With only the radiative loss of a perfect absorber with that gap, a film's efficiency would be 22.6%.", "The order of its spins splits polarisations that the given structure makes alike, so the spread of the onsets is unsure, and the birefringence may owe something to that order.", "The remaining notes are on the crystal's structure and ground state.", "The ground state's band edges weren't searched for again with spin–orbit coupling, so its gap with that may be too wide."]}, "run_times": {"this_property": ["HSE06 single point with band energies (18 atoms, 12 k-points, bands at 7 k-points, spin-polarised): 2.3 min on 32 vCPUs (Intel Xeon).", "r²SCAN+rVV10 single point with independent-particle optics (18 atoms, 64 k-points, 254 bands, k·p interpolation between the k-points, spin-polarised): 5.5 min on 16 vCPUs (Intel Xeon).", "r²SCAN+rVV10 single point with independent-particle optics (18 atoms, 64 k-points, 1 k-point for the optics, 41 empty bands, spin-polarised): 2.4 min on 16 vCPUs (Intel Xeon).", "Together these used 3.3 vCPU-hours."]}}